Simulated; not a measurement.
{"title": "Diffusion of Pd through Ni₂Al₃, by Al vacancies", "series": ["Guests in Ni₂Al₃, on the Al site", "Pd in intermetallic compounds, on a host atom's site"], "method": "Plane-wave PAW DFT in our DFT code, in a neutral periodic cell of the ideal crystal, of fixed size, at 0 K, with no zero-point energy or spin–orbit coupling. The learned potential PET-MAD-S 1.6 proposed starting structures, and gives none of the values. r²SCAN relaxed them with quicker settings: a 2×2×2 k-mesh, a smearing of 0.2 eV, coarser grids, larger cores for a host's late metals, and plane waves that fade out around 390 eV. r²SCAN's energies are single points at those structures, on a 6×6×6 mesh (interpolated from a coarser one) with that cutoff at 510 eV and a search for lower electronic and magnetic states, and are extrapolated from a smearing of 0.1 eV to none. PBEsol, RPBE and optB86b-vdW gave single points on the coarse mesh, with spin only where r²SCAN has moments and with those structures stretched to each one's own lattice, and take r²SCAN's correction for the mesh.", "search": "The potential found 32 forms and tried 96 paths between them. r²SCAN then made 25 relaxations, screened the saddles that could matter by single points, and made 11 climbing-image elastic bands, from bent starts. No saddle's vibrations were calculated. The search allows one vacancy, within 5.2 Å of the guest, and at most one host atom on a wrong site, so it leaves out clusters of vacancies. This is diffusion through the perfect lattice, while in a real film grain boundaries are often much faster.", "definitions": "The migration barrier is the highest saddle of the lowest path found on which the guest can travel without end, over the defect's lowest form. The pair has to travel as a whole, so the vacancy must also get round the guest, or leave it and come back. A binding energy is positive where the two attract. The activation energies are the highest saddle over the lone guest on its site, with and without the cost of making the vacancy, and hold at low temperature while few guests are paired. But where a vacancy costs less than the binding energy, most guests on these sites are paired in equilibrium, so the one with equilibrium vacancies counts from the pair, and equals the migration barrier. Clusters aren't allowed for. A guest that prefers another sort of site has to pay that difference too. A removed host atom goes to a reservoir at either of two limits. Each is where the host meets that pure element (face-centred cubic Ni; face-centred cubic Al) or, if that comes first, where the other element's vacancies cost nothing. Each method has its own limits, which are named as in r²SCAN. These are outer bounds, which ignore antisites, the host's other compounds and any that the guest would form. A relaxation volume is by how much the defect would swell the crystal at a fixed shape (which the bulk modulus also assumes), and directions are on the conventional cell's three axes.", "known_errors": "Against measurements, the main method's activation energies with equilibrium vacancies, taken at a pure element's chemical potential or midway between the two and not at these records' narrower limits, were 51% off on average (2.25 eV, and at worst 101% too high, for Mo in MoSi₂) for 10 cases in TiC, ZrC, NbC, NiAl, MoSi₂, TiSi₂, CoSi₂ and TiN, and 9 were too high. That misses our mark for the values. The other functionals erred alike. The cell's size and the search's limits explain a part. The rest, which wasn't tested, is probably that real samples are off stoichiometry, and diffuse by clusters of defects or along boundaries. So diffusion in a real film may be many decades faster. The barrier wasn't checked apart from the other terms. In tests, a final mesh 1.6 times as dense moved 9 barriers by 0.01 eV on average (0.4% of their size, and 0.03 eV at most), and 21 vacancies' formation energies by 0.03 eV on average (1.4% of their size, and 0.13 eV at most). Cells of twice the size moved 14 barriers by 0.09 eV on average (3.0% of their size, and 0.39 eV at most), and 12 vacancies' formation energies by 0.07 eV on average (2.3% of their size, and 0.29 eV at most). VASP in our DFT code's place moved 7 barriers by 0.01 eV on average (0.3% of their size, and 0.02 eV at most), and 4 vacancies' formation energies by 0.01 eV on average (0.3% of their size, and 0.02 eV at most). The search can miss a lower path or form. Of 53 routes that a test searched again, twice as hard and with other potentials, 4 ended with a saddle or a resting form over 0.1 eV lower, and 2 with one that much higher, by up to 23% of the barrier. Binding energies are less sure in proportion. The denser mesh moved 7 of them by 0.03 eV on average (9% of their size, and 0.06 eV at most), and the larger cells moved 10 by 0.04 eV (10%, and 0.14 eV at most).", "doubts": ["Some of these results are doubtful; see the notes after them."], "host": {"name": "Ni₂Al₃", "structure": "Ni₂Al₃ type", "space_group": "P-3m1 (164)", "r²SCAN lattice constants, Å": [4.005, 4.005, 4.869], "r²SCAN bulk modulus, GPa": 145, "supercell": "90 sites, at least 11.96 Å from their images", "formation energy, eV per atom": {"r²SCAN": -0.64, "PBEsol": -0.62, "RPBE": -0.6, "optB86b-vdW": -0.62}, "r²SCAN mean Bader charges, e": {"Ni": -2.75, "Al": 1.83}, "r²SCAN chemical potentials, in eV from the pure elements'": {"Ni-rich": {"Ni": 0.0, "Al": -1.06}, "Al-rich": {"Ni": -1.6, "Al": 0.0}}}, "values": {"migration barrier, eV": {"r²SCAN": 1.19, "PBEsol": 1.41, "RPBE": 1.12, "optB86b-vdW": 1.3}, "vacancy's formation energy, eV": {"against pure Al": {"r²SCAN": 3.22, "PBEsol": 3.15, "RPBE": 2.77, "optB86b-vdW": 2.96}, "Ni-rich": {"r²SCAN": 2.15, "PBEsol": 2.12, "RPBE": 1.78, "optB86b-vdW": 1.93}, "Al-rich": {"r²SCAN": 3.22, "PBEsol": 3.15, "RPBE": 2.77, "optB86b-vdW": 2.96}}, "activation energy with equilibrium vacancies, eV": {"Ni-rich": {"r²SCAN": 3.02, "PBEsol": 3.01, "RPBE": 2.57, "optB86b-vdW": 2.79}, "Al-rich": {"r²SCAN": 4.09, "PBEsol": 4.05, "RPBE": 3.57, "optB86b-vdW": 3.82}}, "binding energy of the lowest pair, eV": {"r²SCAN": 0.32, "PBEsol": 0.51, "RPBE": 0.33, "optB86b-vdW": 0.44}, "activation energy at a fixed concentration of vacancies, eV": {"r²SCAN": 0.87, "PBEsol": 0.89, "RPBE": 0.79, "optB86b-vdW": 0.86}, "the path's highest hop that moves the guest": {"in which": "the guest moves 2.24 Å", "its top over the lowest pair, eV": {"r²SCAN": 1.19, "PBEsol": 1.41, "RPBE": 1.12, "optB86b-vdW": 1.3}}, "directions": "That barrier is for travel within the (0 0 1) plane or any equivalent. A vacancy that goes further than 5.2 Å from the guest wasn't tried, and might open more directions at that barrier.", "migration barrier in all three dimensions (an upper bound), eV": {"r²SCAN": 1.88, "PBEsol": 2.03, "RPBE": 1.67, "optB86b-vdW": 1.89}, "agreement": "r²SCAN, PBEsol, RPBE and optB86b-vdW put the migration barrier from 1.12 to 1.41 eV, a spread of 24% of r²SCAN's value."}, "rates": {"about": "Each is log₁₀ of a rate in s⁻¹, as ν exp(−E/kT) with that functional's energy. ν is 2.6 THz, the frequency in a sine-shaped well of the limiting hop's r²SCAN height, length and mass. That leaves out the entropy and the number of equivalent hops, which can add two or more decades, and an error of 0.1 eV is 0.75 decades at 400 °C.", "one pair's passages over the highest saddle": {"100 °C": {"r²SCAN": -3.7, "PBEsol": -6.6, "RPBE": -2.8, "optB86b-vdW": -5.1}, "400 °C": {"r²SCAN": 3.5, "PBEsol": 1.9, "RPBE": 4.0, "optB86b-vdW": 2.7}, "800 °C": {"r²SCAN": 6.8, "PBEsol": 5.8, "RPBE": 7.1, "optB86b-vdW": 6.3}}}, "the lowest form, in r²SCAN": {"form": "The guest is on a site of Al, 0.16 Å from its centre. Empty or shared site: Ni (2.4 Å from the guest). An atom of Ni (3.9 Å from the guest) stands on a site of Al.", "guest's nearest atoms' distances, Å": {"Al": [2.54, 2.59, 2.64, 2.67, 2.69, 2.94], "Ni": [2.54, 2.55, 2.64, 2.67]}, "guest's Bader charge, e": -1.4, "guest's Bader volume, Å³": 23.2, "guest's moment, μB": 0.0, "relaxation volume, Å³": -7.5, "atoms around the guest (x y z from it, Å)": "Al -1.95 0.92 1.34; Ni 0.13 -0.14 -2.54; Ni 0.10 -0.10 2.54; Al -1.91 -1.03 -1.42; Ni 2.15 1.08 -1.07; Al 2.02 1.00 1.38; Al 0.09 -2.29 1.37; Ni 0.09 -2.44 -1.08; Al 0.04 2.11 -1.67; Al 2.09 -1.24 -1.66"}, "the highest saddle, in r²SCAN": {"on a hop in which": "the guest moves 2.24 Å", "guest's nearest atoms' distances, Å": {"Ni": [2.45, 2.47, 2.76, 3.1], "Al": [2.56, 2.58, 2.78, 2.8]}, "guest's Bader charge, e": -0.81, "guest's Bader volume, Å³": 22.1, "guest's moment, μB": 0.0, "relaxation volume, Å³": -1.4, "atoms around the guest (x y z from it, Å)": "Ni -1.76 0.04 -1.71; Ni 0.42 -1.20 2.12; Al 2.37 -0.01 0.96; Al 0.34 1.21 -2.26; Ni 2.33 0.03 -1.48; Al -1.61 2.22 -0.48; Al 0.35 1.16 2.52; Ni 0.34 -1.11 -2.87; Al 2.33 2.34 -0.49; Ni -1.63 2.35 1.93; Al 0.37 -3.34 0.90"}, "path": {"about": "Energies here are r²SCAN's with the quicker settings, over form A, which is the lowest with the final ones. These hops can be repeated without end, and each round advances the guest by 2.0 Å along [0 1 0] on average.", "forms": {"A": {"energy, eV": 0.0, "form": "The guest is on a site of Al, 0.16 Å from its centre. Empty or shared site: Ni (2.4 Å from the guest). An atom of Ni (3.9 Å from the guest) stands on a site of Al."}, "B": {"energy, eV": 0.45, "form": "The guest is on a site of Al, 0.06 Å from its centre. Empty site: Al (4.0 Å from the guest)."}, "C": {"energy, eV": 0.48, "form": "The guest is on a site of Al, 0.05 Å from its centre. Empty site: Al (4.8 Å from the guest)."}, "D": {"energy, eV": 0.46, "form": "The guest is on a site of Al, 0.09 Å from its centre. Empty site: Al (2.6 Å from the guest)."}, "E": {"energy, eV": 0.7, "form": "The guest lies off the sites, 2.3 Å from the nearest. Empty sites: Al (2.3 Å from the guest), Al (2.3 Å from the guest)."}}, "hops": [{"from": "B", "to": "C", "in which": "an atom of Al moves 2.42 Å", "top, eV": 1.12}, {"from": "C", "to": "B", "in which": "an atom of Al moves 2.42 Å", "top, eV": 1.12}, {"from": "B", "to": "D", "in which": "an atom of Al moves 2.55 Å", "top, eV": 1.2}, {"from": "D", "to": "E", "in which": "the guest moves 2.24 Å", "top, eV": 1.2}, {"from": "E", "to": "D", "in which": "the guest moves 2.24 Å", "top, eV": 1.2}, {"from": "D", "to": "B", "in which": "an atom of Al moves 2.55 Å", "top, eV": 1.2}]}, "notes_on_the_results": {"doubts": ["The host's atoms are arranged otherwise in the lowest pair than round the lone vacancy. The other methods take r²SCAN's choice for each, which may itself make their binding energies differ."]}, "run_times": ["r²SCAN relaxation of the perfect supercell, in our DFT code (90 atoms): 26 s on 16 vCPUs (AMD EPYC).", "r²SCAN single points at the full cutoff, on the fine mesh with a search for lower electronic states, and on the coarse mesh, in our DFT code, 9 runs (89 to 90 atoms): 25 to 32 s each on one H100.", "single points in PBEsol, RPBE, optB86b-vdW, in our DFT code, 4 runs (89 to 90 atoms): 9 to 26 s each on one H100.", "relaxations of a reference crystal or molecule in each functional, in our DFT code, 8 runs (1 to 5 atoms): 6 to 34 s each on 8 vCPUs (AMD EPYC, Intel Xeon).", "a search for forms and paths with the learned potential PET-MAD-S 1.6, which only proposes structures (89 atoms): 1,238 s on 8 vCPUs (AMD EPYC).", "a stretch of the search for the lowest path, which is many r²SCAN relaxations and elastic bands, in our DFT code (89 atoms): 148 s on one H100.", "a search for single sites' forms with the learned potential PET-MAD-S 1.6, which only proposes structures, 2 runs (89 to 90 atoms): 187 to 449 s each on 4 vCPUs (AMD EPYC).", "r²SCAN relaxations of one site, in our DFT code, 2 runs (89 to 90 atoms): 70 to 208 s each on 8 vCPUs (AMD EPYC, AMD EPYC 9755)."]}